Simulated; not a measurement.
{"formula": "WOF4", "space_group": "I4", "property": "large polarons", "method": {"name": "r²SCAN+rVV10, by Fröhlich's model and Feynman's solution of it, from the band masses, the Born charges and the vibrations at Γ, with the response to a field in r²SCAN", "program": "dft", "known_error": "In our tests on six simple semiconductors and halides, the electrons' coupling lay within 20% of the value that follows from measurements in five (listed by Devreese, arXiv:cond-mat/0004497) and was half of it in CuCl (whose measured phonon we took from memory), and holes, edges of d or f bands and compounds of Pb, Bi or Po weren't tested."}, "notes": ["Spin–orbit coupling is left out. Where an edge is made of the levels of W, other than s levels, it can change that carrier's mass severalfold, and the other values change with the mass.", "Masses are in electron masses, at the polar phonons' energy from each band edge, and α is the Fröhlich coupling. The model leaves out short-range forces, which can trap a carrier whatever its α.", "Here k is in the reciprocal vectors of the cell that is given.", "The remaining notes are on the crystal's structure and ground state.", "In a wide-gap oxide of Ti, V, Nb, Ta, Mo or W, the gap in r²SCAN+rVV10 is typically 0 to 15% below the measured edge of absorption, by our tests.", "With spin–orbit coupling a gap in r²SCAN+rVV10 is usually too narrow, so it needn't be nearer the real one than the gap without."], "values": {"electron_frohlich_coupling": 5.9, "electron_polaron_binding_meV": null, "electron_polaron_mass_m_e": null, "hole_frohlich_coupling": null, "hole_polaron_binding_meV": null, "hole_polaron_mass_m_e": null, "mean_longitudinal_polar_phonon_meV": 63}, "structure": {"cell": {"a": 6.317, "c": 3.955}, "sites": [["W", "2a", 0, 0, 0], ["O", "2a", 0, 0, 0.4346], ["F", "8c", 0.0857, 0.2746, 0.9186]], "relaxed_in": "r²SCAN+rVV10", "starting_structure": "a calculated one from the Materials Project"}, "ground_state": {"method": "r²SCAN+rVV10", "program": "dft", "energy_above_hull_meV_per_atom": 0, "magnetic_order": "none"}, "notes_on_the_results": {"notes": ["ε∞ is 2.67 and ε₀ is 4.55, and 1/ε∞ − 1/ε₀, as a mean over directions, is 0.154. The longitudinal polar modes that screen most lie between 25 and 124 meV. One mean stands for them only roughly.", "Electrons, at the zone-boundary point k = (1, 0, 0): the conductivity mass is 6.1, and α uses ⟨√m⟩² = 6.4. Summed over the polar modes, α is 5.90, and with a mean phonon of 64 meV the length √(ħ/2mω) is 3.1 Å. The polaron is bound by 421 meV, and its mass is 53. The polaron's binding and mass count as no value, since so strongly coupled a carrier may well trap itself and hop, which a large polaron's model doesn't describe.", "Holes, at a point near k = (0.46, 0.5, 0.44): the conductivity mass is 7.7, and α uses ⟨√m⟩² = 11. Summed over the polar modes, α is 7.90, and with a mean phonon of 62 meV the length √(ħ/2mω) is 2.4 Å. The polaron is bound by 587 meV, and its mass is 880. With the band's anisotropy, the coupling is taken to add to the polaron's mass as α = 10.05 would in a round band. By direction and band, the masses run from about 3.9 to 38 or more, so one mass stands for them only roughly. The polaron's binding and mass are unsure, since so strongly coupled a carrier may well trap itself and hop, which a large polaron's model doesn't describe. None of these numbers for the holes counts as a value, since in r²SCAN+rVV10 another valley at a point near k = (0, 0, 0.54), or a flat stretch of the band, lies within 0.05 eV of their edge, and the model leaves that out."]}, "run_times": {"this_property": ["r²SCAN+rVV10 finite-difference Γ-point phonons with their ground state (6 atoms, 108 k-points): 18 s on 16 vCPUs (AMD EPYC).", "r²SCAN DFPT permittivity and Born charges with their ground state (6 atoms, 108 k-points, further k-points of its own for the field's response): 20 s on 4 vCPUs (AMD EPYC).", "r²SCAN+rVV10 single point with band energies, 4 runs (6 atoms, 108 k-points): from 5 s (bands at 1 k-point) to 7 s (bands at 49 k-points) on 4 vCPUs (AMD EPYC), summing to 24 s.", "r²SCAN+rVV10 single point with band energies (6 atoms, 108 k-points, bands at 393 k-points): 6 s on 16 vCPUs (AMD EPYC).", "Together these used 9.3 vCPU-minutes."]}}